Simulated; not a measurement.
{"series": "Competing phases: rutile TiO₂ with 2 Y for Ti and 1 M for Ti in 16 formula units, in the lowest arrangement found, stress-free", "what_changes": "M", "about": "These values are gathered from the members' own records, and the series may have further members that aren't given here. A pair of members is compared in the methods that have both. The methods disagree on it if two put it in opposite orders, each by more than any stated margin, and it's otherwise too close to tell if one is within that margin. Signs are counted likewise. A percentage is null where the mean size is within the margin. Agreement between methods doesn't show that they're right.", "quantities": [{"quantity": "the anatase phase's energy over the rutile one's, in meV per formula unit", "methods_and_checks": ["DFT in VASP at 0 K, in small ordered cells, from structures that the learned potential PET-MAD proposed. Each functional has its own relaxations, but for HSE06, which is on the r²SCAN+rVV10 structures. Of the checks against measurements that bear on such cells, r²SCAN+rVV10 passed none and missed 1, as the members' records say. A doped cell is one arrangement in one shape of cell, either of which can decide the sign of a change. Every method here puts undoped anatase, brookite and α-PbO₂-type TiO₂ below rutile, though all three are measured to lie above it."], "members": [{"member": "Mo", "note": "As the cell repeats, its added Y and Mo atoms form endless rows of sites under 4.7 Å apart. The rutile cell is partly rebuilt, since its framework has 1 bond that the ideal phase lacks. The anatase cell ends in another form in the LDA than in r²SCAN+rVV10 and PBEsol, so their values are for different structures, in which some distances differ by about 0.6 Å or more, even at one volume.", "r²SCAN+rVV10": 11.8, "PBEsol": -48.4, "LDA": -13.6, "HSE06": -89.3}, {"member": "W", "note": "As the cell repeats, its added Y and W atoms form endless rows of sites under 4.7 Å apart. ", "r²SCAN+rVV10": 14.4, "PBEsol": -46.3, "LDA": -10.2, "HSE06": -86.8}], "agreement": {"margin": 1.5, "all methods": {"on_each_member's_sign": {"agree": 0, "disagree": 2}, "on_each_pair's_order": {"agree": 1, "disagree": 0}}, "PBEsol against r²SCAN+rVV10": {"on_each_member's_sign": {"agree": 0, "disagree": 2}, "on_each_pair's_order": {"agree": 1, "disagree": 0}, "mean_difference": -60.5, "mean_absolute_difference_as_percent_of_the_mean_size": 461.5, "mean_absolute_difference_in_changes_between_members_as_percent_of_their_mean_size": 19.2}, "LDA against r²SCAN+rVV10": {"on_each_member's_sign": {"agree": 0, "disagree": 2}, "on_each_pair's_order": {"agree": 1, "disagree": 0}, "mean_difference": -25.0, "mean_absolute_difference_as_percent_of_the_mean_size": 190.8, "mean_absolute_difference_in_changes_between_members_as_percent_of_their_mean_size": 30.8}, "HSE06 against r²SCAN+rVV10": {"on_each_member's_sign": {"agree": 0, "disagree": 2}, "on_each_pair's_order": {"agree": 1, "disagree": 0}, "mean_difference": -101.0, "mean_absolute_difference_as_percent_of_the_mean_size": 772.1, "mean_absolute_difference_in_changes_between_members_as_percent_of_their_mean_size": 3.8}}}, {"quantity": "the α-PbO₂-type phase's energy over the rutile one's, in meV per formula unit", "methods_and_checks": ["DFT in VASP at 0 K, in small ordered cells, from structures that the learned potential PET-MAD proposed. Each functional has its own relaxations, but for HSE06, which is on the r²SCAN+rVV10 structures. Of the checks against measurements that bear on such cells, r²SCAN+rVV10 passed none and missed 1, as the members' records say. A doped cell is one arrangement in one shape of cell, either of which can decide the sign of a change. Every method here puts undoped anatase, brookite and α-PbO₂-type TiO₂ below rutile, though all three are measured to lie above it."], "members": [{"member": "Mo", "note": "As the cell repeats, its added Y and Mo atoms form endless rows of sites under 4.7 Å apart. The rutile cell is partly rebuilt, since its framework has 1 bond that the ideal phase lacks. The α-PbO₂-type cell is partly rebuilt, since its framework has 4 bonds that the ideal phase lacks.", "r²SCAN+rVV10": -89.5, "PBEsol": -74.2, "LDA": -84.8, "HSE06": -70.1}, {"member": "W", "note": "As the cell repeats, its added Y and W atoms form endless rows of sites under 4.7 Å apart. The α-PbO₂-type cell is partly rebuilt, since its framework has 4 bonds that the ideal phase lacks.", "r²SCAN+rVV10": -81.7, "PBEsol": -67.4, "LDA": -78.0, "HSE06": -62.7}], "agreement": {"margin": 1.5, "all methods": {"on_each_member's_sign": {"agree": 2, "disagree": 0}, "on_each_pair's_order": {"agree": 1, "disagree": 0}}, "PBEsol against r²SCAN+rVV10": {"on_each_member's_sign": {"agree": 2, "disagree": 0}, "on_each_pair's_order": {"agree": 1, "disagree": 0}, "mean_difference": 14.8, "mean_absolute_difference_as_percent_of_the_mean_size": 17.3, "mean_absolute_difference_in_changes_between_members_as_percent_of_their_mean_size": 12.8}, "LDA against r²SCAN+rVV10": {"on_each_member's_sign": {"agree": 2, "disagree": 0}, "on_each_pair's_order": {"agree": 1, "disagree": 0}, "mean_difference": 4.2, "mean_absolute_difference_as_percent_of_the_mean_size": 4.9, "mean_absolute_difference_in_changes_between_members_as_percent_of_their_mean_size": 12.8}, "HSE06 against r²SCAN+rVV10": {"on_each_member's_sign": {"agree": 2, "disagree": 0}, "on_each_pair's_order": {"agree": 1, "disagree": 0}, "mean_difference": 19.2, "mean_absolute_difference_as_percent_of_the_mean_size": 22.4, "mean_absolute_difference_in_changes_between_members_as_percent_of_their_mean_size": 5.1}}}]}